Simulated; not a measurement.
{"formula": "Sc4TeSe", "space_group": "P2_1/m", "property": "Bader charges", "method": {"name": "r²SCAN, with Bader's analysis of the density", "program": "our DFT code", "known_error": "In our tests on over 100 crystals, our DFT code's and VASP's mean charges of an element differed by 0.01 e in the median, and by about 0.3 e at most, in perchlorates, where our DFT code's match a calculation with all the electrons."}, "notes": ["Sites are numbered by element in the order of the structure's list, and are given only where an element's atoms differ by 0.05 e or more.", "A Bader charge is not an oxidation state: in a salt it's usually smaller, and in an alloy it also counts how the atoms share the space.", "Our own script averages the atoms' charges, and gives any maximum of the density on a bond between two like atoms of a non-metal or metalloid to those atoms.", "Electrons between the atoms, as in an electride, count as an atom's unless the density has a maximum there.", "The values leave out spin–orbit coupling.", "The remaining notes are on the crystal's structure and ground state.", "r²SCAN can give a metal moments that are too large, or that the real one lacks, and can choose the wrong order."], "caution": "The crystal's structure or ground state is in some doubt; see the notes after the results.", "structure": {"cell": {"a": 6.313, "b": 5.828, "c": 7.597, "beta": 107.62}, "sites": [["Sc", "2e", 0.0926, 0.25, 0.3919], ["Sc", "2e", 0.127, 0.25, 0.9113], ["Sc", "4f", 0.4995, 0.4999, 0.7028], ["Te", "2e", 0.7204, 0.25, 0.0518], ["Se", "2e", 0.8034, 0.25, 0.582]], "relaxed_in": "r²SCAN", "starting_structure": "a calculated one from the Alexandria database"}, "values": {"mean_charges_e": {"Sc": 0.9, "Te": -1.79, "Se": -1.8}, "charges_of_unlike_sites_e": {"Sc1": 1.01, "Sc2": 1.24, "Sc3": 0.67}, "mean_basin_volumes_Å3": {"Sc": 16.6, "Te": 37.5, "Se": 29.3}}, "ground_state": {"method": "r²SCAN", "program": "our DFT code", "energy_above_hull_meV_per_atom": 103, "magnetic_order": "ferromagnetic", "kind_of_order_is_decided_in_this_method": false}, "notes_on_the_results": {"notes": ["The remaining notes are on the crystal's structure and ground state.", "The magnetic order is undecided, since the lowest states are too close to rank with confidence."]}, "run_times": {"this_property": ["Our DFT code, r²SCAN single point with Bader charges (12 atoms, 384 k-points, spin-polarised): 83 s on 16 vCPUs (AMD EPYC)."]}}